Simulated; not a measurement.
{"formula": "BaPdO3", "space_group": "P6_3mc", "property": "spontaneous polarisation and its reversal", "method": {"name": "r²SCAN, by the Berry phase along a path from a relaxed non-polar structure, at 0 K", "program": "The DFT code, with our own scripts for that structure, the path, the branch and the barrier", "known_error": "In our tests on 22 ferroelectric phases, the polarisation at 0 K was typically 28% from the one measured at finite temperature and usually too high, by half or more in all five with barriers under 5 meV per atom. At worst it was 6.6 times the measured one in SrBi₂Ta₂O₉ and 3.5 times in Sn₂P₂S₆, or 1.9 and 2.3 times other published values, which we took up only after seeing those misses. No measurement tests the barrier or the field."}, "notes": ["The polarisation is the change from the reference, a non-polar structure halfway to the reversed crystal, on the one branch that the Berry phase follows over 6 points of a path from there to the crystal, which are interpolated and not relaxed. It is the charge that this route carries, and one that moves other atoms, or turns whole molecules, can give another size or the opposite sign.", "The reference was relaxed with its symmetry held, and is given with its own axes, origin and order of sites.", "The shifts of the crystal's sites run from the reference to the crystal, and are measured from the mean of the O atoms.", "The reference is the top of the path. Another route could be easier.", "The ideal field comes from the path's steepest slope of the energy against the polarisation, with the whole crystal turning over at once. Real crystals switch at far lower fields, by moving the walls between domains, if they don't break down first.", "Of four far references that were found, DFT was given only the one that a learned potential, PET-OMat, chose after relaxing each itself. No value here is the potential's.", "References were sought only in the crystal's primitive cell. An antipolar order that needs a larger cell wasn't tried, and could lie far lower, even below the crystal.", "The remaining notes are on the crystal's structure and ground state.", "In our tests on compounds of Rh, Ir, Pd, Pt or Au with oxygen or a halogen, the gap in r²SCAN was typically 30 to 50% narrower than HSE06's, which may itself be too wide."], "caution": "Some of these results are doubtful; see the notes after them.", "structure": {"cell": {"a": 5.72, "c": 5.326}, "sites": [["Ba", "2b", "1/3", "2/3", 0], ["Pd", "2a", 0, 0, 0.1528], ["O", "6c", 0.1525, 0.8475, 0.401]], "relaxed_in": "r²SCAN", "starting_structure": "a calculated one from the Open Quantum Materials Database"}, "values": {"spontaneous_polarisation_μC_per_cm2": 29.4, "switching_barrier_upper_bound_meV_per_atom": 9.0, "polar_well_depth_upper_bound_meV_per_atom": 9.0, "ideal_switching_field_upper_bound_MV_per_cm": 5.0, "its_components_along_the_axes_μC_per_cm2": {"c": 29.4}, "quanta_between_branches_μC_per_cm2": {"c": 56.5}, "shifts_along_the_polarisation_Å": {"Ba": 0.53, "Pd": 0.01, "O": 0.0}, "reference_band_gap_eV": 1.79, "reference_energy_above_the_crystal_meV_per_atom": 9.0, "reference_structure": {"space_group": "P6_3/mmc", "cell": {"a": 5.703, "c": 5.257}, "sites": [["Ba", "2c", "1/3", "2/3", 0.25], ["Pd", "2a", 0, 0, 0], ["O", "6h", 0.8456, 0.6912, 0.25]]}}, "ground_state": {"method": "r²SCAN", "program": "dft", "energy_above_hull_meV_per_atom": 16, "magnetic_order": "none"}, "notes_on_the_results": {"notes": ["The path has a gap at every point that was calculated.", "The search went on to far references, which take a large shear, or a shift of over 1.2 Å for some atom or 0.56 Å as a root mean square. Their paths' values are printed only for comparison, since a real crystal may well not switch by so long a route.", "A far one, in space group P6_322, lies 49.4 meV per atom above the crystal. Its unrelaxed path's barrier is 49.4 meV per atom, and it carries 27.1 μC/cm².", "The remaining notes are on the crystal's structure and ground state.", "The crystal lies 16 meV per atom above another structure of this formula, one built by analogy with a form of BaMnO₃, in space group P6_3cm."]}, "run_times": {"this_property": ["r²SCAN relaxation, 2 runs (10 atoms, 80 k-points): 12 s (5 steps) and 18 s (6 steps) on 4 vCPUs (Intel Xeon).", "r²SCAN single point, 2 runs (10 atoms): 10 s (7×7×7 k-mesh) and 13 s (252 k-points) on 4 vCPUs (Intel Xeon).", "r²SCAN single point with band energies, 5 runs (10 atoms, 80 k-points): from 11 s (bands at 60 k-points) to 25 s (bands at 61 k-points) on 4 vCPUs (Intel Xeon), summing to 85 s.", "r²SCAN single point with Berry-phase polarisation, 15 runs (10 atoms, 252 k-points): 14 to 20 s each on 4 vCPUs (Intel Xeon), summing to 4.0 min.", "The learned potential PET-OMat, screening of polarisation-switching paths (10 atoms, 4 paths): 18 s on 4 vCPUs (Intel Xeon).", "Together these used 27 vCPU-minutes."]}}